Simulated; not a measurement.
{"fragment": "CH3NN", "formula": "CH3N2", "face": "Pt(111)", "about": "Part of a network of reactions for the thermal atomic layer deposition of Pt on itself. The slab was cut from the crystal at rev-vdW-DF2's lattice (a = 3.954 Å), and is 6.8 Å thick, with its lowest 50% of atoms held. In rev-vdW-DF2's tests of this slab with Cl, CO and an adatom, a finer k-mesh than the energies' moved an energy of adsorption by up to 0.02 eV (1.5%), a wider cell (where the site was the same) by 0.03 eV (1.7%), and more held layers by 0.04 eV (2.7%), where the percentages are of those energies' mean size.", "method": "Plane-wave PAW DFT. rev-vdW-DF2 made the structures and vibrations, from starts that learned potentials proposed, and r²SCAN+rVV10, optB88-vdW and RPBE are single points on those structures. optB88-vdW is close kin to rev-vdW-DF2, so their agreement shows little, and RPBE has no dispersion, so it binds large fragments too weakly. A star marks what is adsorbed. Each fragment is alone in its cell on a clean face, where a film that grows is crowded and rough. Energies are electronic, with no zero-point energy unless they say so. The slab is Pt76, with its lowest 38 atoms held, in a cell of 1.29 nm² by 25 Å, with a dipole correction. Its k-mesh is 2×2 shifted for structures and 3×3 shifted for energies, which are extrapolated from a Gaussian smearing of 0.2 eV. Each energy had a search for lower electronic states. rev-vdW-DF2's also tested for a magnet, and the other methods have spin only where it found one. Free molecules and solids were relaxed in rev-vdW-DF2 too, in cells and meshes of their own, and each method has one cutoff for them and the slab. Atoms count as bonded within 1.22 times the sum of their covalent radii plus 0.1 Å, and hollows of different stacking aren't told apart. Wavenumbers are with the slab held still, so by the reduced mass the stretch of a bond to one of its atoms is too low, by up to about half where that atom is much the lighter.", "search": "The learned potential PET-MAD relaxed 112 starts, which were made by docking it at random sites. It then tried 64 changes to the lowest. Another learned potential relaxed 144 more starts. DFT relaxed 2 of the proposed structures.", "known_errors": ["Against 9 binding energies of H, O and small molecules on Ru, Rh and Ir, derived from measurements, the mean absolute error was 0.33 eV (29% of the mean size) in rev-vdW-DF2, 0.49 (43%) in r²SCAN+rVV10, 0.33 (29%) in optB88-vdW and 0.29 (25%) in RPBE. In rev-vdW-DF2, all of them were too strong. RPBE's error is mostly that of NH₃ and two alkanes, which it binds too weakly or not at all. In rev-vdW-DF2, 7 differences between them of over 0.2 eV (0.61 on average) were 25% off, and 100% had the right sign. So rev-vdW-DF2 missed our pass mark (0.2 eV and 25%, with differences under 50% off and 85% right in sign). Trends between faces are barely tested. No measured case had a halogen, a precursor or a large ligand, or was on Mo or a compound.", "A random 75 early fragments were searched again, about three times as hard and from another seed. In rev-vdW-DF2 that found a state over 0.1 eV lower (3% of a mean formation energy) in 6 of them, by at most 0.8 eV. The larger ones among them had had about 50 to 65 starts on PET-MAD, where later ones have 112."], "formation_energy_eV": {"reaction": "CH4(g) + 2 NH3(g) → CH3NN* + 3.5 H2(g)", "rev-vdW-DF2": 2.28, "r²SCAN+rVV10": 2.46, "optB88-vdW": 2.23, "RPBE": 3.3, "range": "1.07 eV, 42% of their mean size (0.23 eV without RPBE)", "signs": "agree"}, "in_rev-vdW-DF2": {"bonded": "N to 1 Pt (×2)", "bonds_to_the_slab_Å": {"N5–Pt(s)": [2.04], "N6–Pt(s)": [1.98]}, "own_bonds_Å": {"C1–H2": 1.1, "C1–H3": 1.1, "C1–H4": 1.1, "C1–N5": 1.47, "N5–N6": 1.23}, "bader_charge_e": -0.09, "bader_charges_e": {"C1": 0.3, "H2": 0.06, "H3": 0.07, "H4": 0.07, "N5": -0.41, "N6": -0.18}, "work_function_eV": {"clean": 5.95, "with_it": 5.2}, "d_band_centre_of_the_bonded_atoms_when_clean_eV": -2.18, "largest_move_of_a_slab_atom_Å": 0.16, "wavenumbers_cm-1": "59 136 163 209 294 366 378 651 940 1071 1107 1347 1407 1417 1521 2954 3036 3066", "poses_and_their_eV_above_it_on_the_structures_mesh": [["N to 1 Pt (×2)", 0.0], ["N to 2 Pt", 0.31]], "structure_Å": "C1 0.00 0.00 3.20; H2 -0.05 0.67 4.06; H3 -0.82 -0.73 3.20; H4 0.96 -0.54 3.15; N5 -0.12 0.79 1.96; N6 -0.27 2.01 1.98; Pt(s) -0.09 -0.05 0.10; Pt(s) -0.41 2.77 0.16"}, "run_times": ["a search for a fragment's poses with the learned potential PET-MAD (82 atoms): 558 s on 16 vCPUs (AMD EPYC).", "relaxations with a learned potential, and not DFT (82 atoms): 17 s on one shared H100.", "rev-vdW-DF2 relaxation of a slab, 3 runs (76 to 82 atoms): 85 to 252 s each on 16 vCPUs (AMD EPYC, Intel Xeon).", "rev-vdW-DF2 single point on a slab, with a search for lower electronic states, 3 runs (76 to 82 atoms): 26 to 553 s each on 16 vCPUs (AMD EPYC).", "r²SCAN+rVV10 single point on a slab, with a search for lower electronic states, 2 runs (76 to 82 atoms): 201 to 1,556 s each on 16 vCPUs (AMD EPYC, Intel Xeon).", "optB88-vdW single point on a slab, with a search for lower electronic states, 2 runs (76 to 82 atoms): 98 to 106 s each on 16 vCPUs (AMD EPYC).", "RPBE single point on a slab, with a search for lower electronic states, 2 runs (76 to 82 atoms): 86 to 88 s each on 16 vCPUs (AMD EPYC, Intel Xeon).", "rev-vdW-DF2 force constants of an adsorbate by finite differences in the DFT code (82 atoms): 1,165 s on 16 vCPUs (AMD EPYC)."]}